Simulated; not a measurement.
{"formula": "ZnSnO3", "space_group": "R-3", "property": "point defect", "of": {"defect": "F on O's site"}, "method": {"name": "r²SCAN supercell at one k-point, searched from several starting structures in PBEsol, corrected for its size, and set against HSE06's band edges", "program": "VASP 6.6.1, with our DFT code for the band edges and the permittivity, and pydefect 0.10.1 for the correction", "known_error": "Twenty donors' levels were 0.15 eV from measured ones on average, but the seven deeper than 0.1 eV were 0.4 off and the worst 1.4; formation energies were 0.5 eV off for Schottky and Frenkel pairs, nearly all in halides, and a like calculation of neutral oxygen vacancies was 0.8 eV off."}, "notes": ["Charges from +1 to −1 were calculated, in a supercell of 80 atoms whose images lie 10.6 Å apart. There, at one mean-value k-point, away from Γ, VASP relaxed eleven defect structures with PBEsol, and then, with r²SCAN, the best at each charge that the defect held. A relaxation stops, often at its first step in the second functional, once it is predicted to gain under 4 meV more in the first or 8 meV in the second, and that gain is counted. One that runs out of steps may have up to 50 meV left. The size correction (after Kumagai and Oba) uses a static permittivity of 11.8 to 17.7 by axis.", "The remaining notes are on the crystal's structure and ground state.", "A real form can lie above another if it is made at high pressure or temperature. DFT can also misrank two forms, as r²SCAN puts rutile above anatase, and hcp Co above bcc.", "The gap of an oxide of Zn, Cd, In or tetravalent Sn in r²SCAN is often half the real one."], "caution": "Some of these results are doubtful; see the notes after them.", "structure": {"cell": {"a": 5.3, "c": 14.058}, "sites": [["Zn", "6c", 0, 0, 0.1351], ["Sn", "6c", 0, 0, 0.3503], ["O", "18f", 0.0074, 0.3061, 0.2519]], "relaxed_in": "r²SCAN", "starting_structure": "a calculated one from the Materials Project"}, "values": {"host_band_gap_eV": 3.35, "stable_charges": [1, 0], "transition_levels": [{"charges": "+1/0", "above_valence_band_eV": 3.34, "below_conduction_band_eV": 0.02, "kind": "shallow donor"}], "formation_energy_with_fermi_level_at_valence_band_top_eV": {"+1": -2.72, "0": 0.62}, "formation_energy_with_fermi_level_in_mid_gap_eV": -1.04, "growth_for_these_energies": {"favours_the_defect": "most", "chemical_potentials_from_elements_at_0_K_eV": {"F": -3.65, "O": -2.8}, "in_equilibrium_with": ["the phases into which the crystal would decompose, in its place", "elemental Sn", "solid SnO₂ from the Materials Project", "solid ZnO from the Materials Project", "solid ZnF₂ from the Materials Project"]}}, "ground_state": {"method": "r²SCAN", "program": "our DFT code", "energy_above_hull_meV_per_atom": 55, "magnetic_order": "none"}, "notes_on_the_results": {"notes": ["Aligned by the mean electrostatic potential, HSE06's valence-band top lies 0.91 eV below r²SCAN's, and its conduction-band bottom 0.24 eV above r²SCAN's, whose gap is 2.21 eV with the supercell's settings. These values leave out spin–orbit coupling, which hardly changes the ground state's gap. Unless it is said below, a deep level stays put while those edges move, so its depth changes by that edge's shift.", "The level (+1/0) is shallow: no deeper state of its electron was found by a search that began in PBEsol, and a hydrogen-like model with a calculated band mass of 0.23 free-electron masses binds it by roughly 0.017 eV.", "At a charge of +1, it has 2 Sn at 2.12 to 2.29 Å and 2 Zn at 2.21 to 2.51 Å, where O had 2 Zn at 2.03 to 2.29 Å and 2 Sn at 2.04 to 2.12 Å.", "These energies put the crystal 55 meV per atom above its competing phases of other formulas, so it is taken as level with them, which narrows the chemical potentials' range or fixes them.", "At a charge of −1 the extra electrons spread widely from each of the search's usual starting structures that settled in PBEsol, whose conduction band lies too low. So four distorted starting structures were relaxed again at a k-point where that band lies 0.84 eV higher. The lowest structure that kept those electrons localised was relaxed in r²SCAN at the usual k-point, and kept them there too.", "With the Fermi level at the valence-band top, the formation energy is 5.71 eV at a charge of −1. By these runs that charge is never stable, and in a larger cell the defect may not keep it.", "F₂ and O₂ are taken as no richer than at 1000 K and 1 bar, and all else is at 0 K. With the Fermi level less than 2.72 eV above the valence-band top its energy is below zero, so it would form until it had pushed the Fermi level back. No growth is in equilibrium with so unstable a crystal. Its own atoms' chemical potentials are on average 0.06 eV higher than those that are used, and one element's may be many times that, which would shift the formation energies, but not the levels.", "Only the nearest neighbours are listed, so longer bonds may be left out. HSE06 often makes so wide a gap too narrow, by a few tenths of an eV or, in the widest, by over 2 eV, so levels may lie further from one edge or both than is given, and one just inside the true gap may be missed. The edges' error also passes into the formation energies of charged states, and of those with a shallow or localised carrier.", "The remaining notes are on the crystal's structure and ground state.", "Another structure of this formula, one from the Materials Project in space group R3c, lies 23 meV per atom below the crystal."]}, "run_times": {"this_property": ["Our DFT code, r²SCAN single point (10 atoms, 98 k-points): 5 s on 4 vCPUs (AMD EPYC).", "Our DFT code, HSE06 single point with band energies (10 atoms, 98 k-points, bands at 1 k-point): 27 s on 16 vCPUs (AMD EPYC).", "Our DFT code, r²SCAN single point with band energies (10 atoms, 196 k-points, bands at 4 k-points): 8 s on 4 vCPUs (AMD EPYC).", "Our DFT code, r²SCAN DFPT Γ-point phonons, permittivity and Born charges with their ground state (10 atoms, 5×5×5 k-mesh, further k-points of its own for the field's response): 19 s on 16 vCPUs (AMD EPYC).", "pydefect, finite-size charge corrections, 13 runs: 2 to 3 s each on 4 vCPUs, summing to 33 s.", "Its runs, timed or not, include those on the perfect crystal, and any on an element, but not those behind its hull of competing phases."]}}